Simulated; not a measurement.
{"formula": "NiRhNbO6", "space_group": "P4_2nm", "property": "Bader charges", "method": {"name": "r²SCAN+U (U = 2.4 eV on Ni), with Bader's analysis of the density", "program": "our DFT code", "known_error": "In our tests on over 100 crystals, our DFT code's and VASP's mean charges of an element differed by 0.01 e in the median, and by about 0.3 e at most, in perchlorates, where our DFT code's match a calculation with all the electrons."}, "notes": ["A Bader charge is not an oxidation state: in a salt it's usually smaller, and in an alloy it also counts how the atoms share the space.", "Our own script averages the atoms' charges, and gives any maximum of the density on a bond between two like atoms of a non-metal or metalloid to those atoms.", "The remaining notes are on the crystal's structure and ground state.", "r²SCAN+U can choose the wrong magnetic order, or give one to a crystal that really has none."], "caution": "The crystal's structure or ground state is in some doubt; see the notes after the results.", "structure": {"cell": {"a": 4.615, "c": 9.117}, "sites": [["Ni", "2a", 0, 0, 0], ["Rh", "2a", 0, 0, 0.3346], ["Nb", "2a", 0, 0, 0.6653], ["O", "4c", 0.1947, 0.1947, 0.5015], ["O", "4c", 0.1969, 0.1969, 0.1721], ["O", "4c", 0.2075, 0.2075, 0.8285]], "relaxed_in": "r²SCAN+U (U = 2.4 eV on Ni)", "starting_structure": "a calculated one from the Alexandria database"}, "values": {"mean_charges_e": {"Ni": 1.43, "Rh": 1.86, "Nb": 2.89, "O": -1.03}, "mean_basin_volumes_Å3": {"Ni": 8.4, "Rh": 10.2, "Nb": 8.9, "O": 11.6}}, "ground_state": {"method": "r²SCAN+U", "program": "our DFT code", "energy_above_hull_meV_per_atom": 89, "magnetic_order": "antiferromagnetic"}, "notes_on_the_results": {"notes": ["The remaining notes are on the crystal's structure and ground state.", "The crystal has moments on Rh, which has no U, and in our tests on such compounds the gap in r²SCAN+U was typically a third of HSE06's.", "The ground state leaves out spin–orbit coupling, which is strong on Rh, and can change or remove the moments, and with them the order and any gap."]}, "run_times": {"this_property": ["Our DFT code, r²SCAN+U single point with Bader charges (36 atoms, 100 k-points, spin-polarised): 48 s on 16 vCPUs (AMD EPYC)."]}}